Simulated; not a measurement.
{"formula": "Mg8InBi6", "space_group": "R-3", "property": "optical response and colour of a metal", "method": {"name": "r²SCAN+rVV10", "program": "dft", "known_error": "In our tests on 21 metals, its reflectance near 633 nm missed the measured one by 4 percentage points in the median, but by 19 to 28 in copper, TiN and AuAl₂, and in an earlier test by 38 in VN."}, "notes": ["The spectrum is that of independent particles, without local fields or spin–orbit coupling. The free electrons' damping isn't calculated, but taken as 0.1 eV. The transitions between bands are smeared by 0.1 eV, and their lifetimes, which would smooth peaks and dips, are left out.", "A reflectance is a flat surface's at normal incidence, and the colour is that of its mirror reflection in daylight. They and ε are means over polarisations. The film is free-standing and has that mean ε, and the sunlight is AM1.5G. The sphere is far smaller than the wavelength, and a value for a range is a mean over photon energy.", "The lowest plasmon is taken as the first energy at which ε₁ rises through zero with an ε₂ under 2, or under 5 if that zero is sharp. The strongest peak of energy loss can lie far higher. Over 8 eV ε₁ often grazes zero, so the plasmon can be many eV wide, and another zero could have counted. Its energy hasn't been tested against measurement."], "structure": {"cell": {"a": 8.118, "c": 22.272}, "sites": [["Mg", "6c", 0, 0, 0.3349], ["Mg", "18f", 0.0052, 0.3245, 0.1237], ["In", "3a", 0, 0, 0], ["Bi", "18f", 0.0046, 0.3467, 0.9249]], "relaxed_in": "r²SCAN+rVV10", "starting_structure": "a calculated one from the Alexandria database"}, "values": {"unscreened_plasma_energy_of_free_electrons_eV": 1.91, "least_unscreened_plasma_energy_over_polarisations_eV": 1.47, "polarisation_of_plasmon_and_onset": "across c", "lowest_plasmon_eV": 12.8, "interband_onset_eV": null, "reflectance_percent": {"450 nm": 57, "550 nm": 52, "633 nm": 45, "650 nm": 45}, "permittivity_at_633_nm": {"ε1": 20, "ε2": 13}, "interband_ε2": {"0.5 eV": 8.1, "0.75 eV": 4.1, "1 eV": 5.2, "1.25 eV": 11, "1.5 eV": 11, "2 eV": 14, "3 eV": 22, "5 eV": 6.8}, "colour_CIELAB": {"L*": 77, "a*": -3, "b*": -6, "C*": 7}, "sunlight_absorbed_by_an_opaque_piece_percent": 54, "daylight_through_a_10_nm_film_percent": 18, "width_of_hyperbolic_range_eV": 0.0, "absorption_of_a_small_sphere_in_water_um2_per_um3": {"400 to 700 nm": 7.5, "700 to 1350 nm": 2.5}, "mean_interband_ε2_from_800_to_2500_nm": 7.9}, "ground_state": {"method": "r²SCAN+rVV10", "program": "dft", "energy_above_hull_meV_per_atom": 30, "magnetic_order": "none"}, "notes_on_the_results": {"notes": ["The free electrons' plasma energy is 1.91 eV (2.1 across c and 1.5 along c). The plasmon is given for light polarised across c, where the crystal conducts best. That polarisation's ε₁ first rises through zero at 0.45 eV, but with an ε₂ of 13 that is too damped to count as a plasmon. The lowest zero that is sharp, or has little loss, is the plasmon at 12.80 eV.", "Up to 8 eV, the mean ε₂ of the transitions between bands has local peaks of 8.2 at 0.5 eV, 15 at 1.4 eV and 30 at 2.6 eV. For light polarised across c, the ε₂ of the transitions between bands is already over 1 at 0.3 eV, the lowest energy that is looked at, so no onset is given. A clear window, in which it stays under 1 just above the plasmon, is looked for only where the plasmon lies under 5 eV.", "At 633 nm, depending on the polarisation, it reflects 44% across c and 49% along c, a contrast of 5 points.", "Between 0.5 and 5 eV, a small sphere of it in water absorbs with its most prominent peak at 1.48 eV, where its cross-section for each volume is 4.0 μm² per μm³ and ε is 13 + 12i for the polarisation that absorbs most. By 5 eV that cross-section has risen further, to 67. The sphere's plasmon needs ε₁ near −3.5 and a small ε₂.", "From 2.70 eV to 3.20 eV, ε₁ is negative for one polarisation and positive for another, and that is the widest of several such stretches. But to count as hyperbolic it has to be larger in size than ε₂ in both, and no such range is 0.05 eV wide. Within that stretch it comes nearest at 2.80 eV, where ε is 3.5 + 24i across c and −4.1 + 27i along c.", "The remaining notes are on the crystal's structure and ground state.", "The ground state's Fermi level lies about 0.5 eV below a gap of about 0.5 eV, with 1 hole between them for every 15 atoms.", "Spin–orbit coupling takes the ground state's density of states at the Fermi level from 0.28 to 0.35 per eV per atom."]}, "run_times": {"this_property": ["r²SCAN+rVV10 single point with independent-particle optics (15 atoms, 162 k-points, 81-point k-mesh for the optics, 207 bands, k·p interpolation between the k-points): 87 s on 16 vCPUs (Intel Xeon)."]}}